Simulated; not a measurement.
{"formula": "AgCuIn2S4", "space_group": "I-4", "property": "refractive index and optical absorption", "method": {"name": "r²SCAN by independent particles, moved to HSE06's gap, without excitons, local fields, phonons or spin–orbit coupling", "program": "dft", "known_error": "In our tests on 54 crystals with direct gaps over 1.2 eV, it missed the refractive index measured below the gap by 3% on average, while Abbe numbers were about a quarter too high, and absorption near the edge was often only half the measured."}, "notes": ["The onsets share the error of HSE06's gap. In our tests on 80 compounds of Cu or Ag, HSE06 missed the measured gap by 0.35 eV on average, and was usually too narrow.", "The remaining notes are on the crystal's structure and ground state.", "r²SCAN puts Cu's and Ag's filled d levels too high, so such a compound's gap is typically 0.6 to 1.1 eV too narrow, and can close."], "caution": "Some of these results are doubtful; see the notes after them.", "values": {"refractive_index_at_long_wavelengths": 2.63, "electronic_permittivity": 6.89, "refractive_index_at_589_nm": 2.75, "refractive_index_at_589_nm_by_polarisation": {"across c": 2.78, "along c": 2.69}, "birefringence_at_long_wavelengths": 0.024, "birefringence_at_589_nm": 0.09, "abbe_number": null, "onset_of_direct_absorption_at_1_per_μm_eV": 1.31, "onset_above_band_gap_eV": 0.05, "onset_of_direct_absorption_at_10_per_μm_eV": 2.53, "direct_absorption_at_589_nm_per_μm": 7.5, "efficiency_of_an_ideal_solar_cell_0.5_μm_thick_by_direct_absorption_percent": 31.6}, "structure": {"cell": {"a": 5.67, "c": 11.361}, "sites": [["Ag", "2a", 0, 0, 0], ["Cu", "2c", 0, 0.5, 0.25], ["In", "2b", 0, 0, 0.5], ["In", "2d", 0, 0.5, 0.75], ["S", "8g", 0.2318, 0.2588, 0.3668]], "relaxed_in": "r²SCAN", "starting_structure": "a calculated one from the Materials Project"}, "ground_state": {"method": "r²SCAN", "program": "dft", "energy_above_hull_meV_per_atom": 6, "magnetic_order": "none"}, "notes_on_the_results": {"notes": ["Every transition is moved up by 0.81 eV, which makes the least direct gap 1.25 eV, as in HSE06. That is also its band gap.", "The transition across r²SCAN's least direct gap, at Γ, is allowed: its Kane energy 2|p|²/m is 1.3 eV, as a mean over polarisations (0.00 across c and 3.9 along c). Another strong transition lies only 0.08 eV higher, and isn't counted.", "The polarisations' onsets lie close together: their spread, from where one reaches 1 per μm to where all do, is 0.08 eV.", "Up to 8 eV, the mean ε₂, smoothed, has peaks of 5.0 at 3.2 eV, 8.2 at 6.6 eV and 8.2 at 7.2 eV.", "Light of 589 nm lies above the direct gap, so the index there is the real part of a complex one, which we haven't tested and which can change fast with the wavelength. The mean index rises by 0.0282 from 656 to 486 nm, for an Abbe number of 62.1, which doesn't count, since the crystal absorbs at or near those wavelengths.", "Sunlight (AM1.5G) offers 37.5 mA/cm² above the band gap of 1.25 eV, of which a film 500 nm thick on a mirror, with no reflection at its front, absorbs 35.9. With only the radiative loss of a perfect absorber with that gap, a film's efficiency would be 31.6%. That is as uncertain as the absorption near the edge.", "The shift exceeds the gap that it corrects, so the strength of the absorption near the edge is uncertain."]}, "run_times": {"this_property": ["HSE06 single point (8 atoms, 75 k-points): 30 s on 16 vCPUs (AMD EPYC).", "r²SCAN single point with independent-particle optics, 2 runs (8 atoms, 6×6×6 k-mesh): 17 s (1 k-point for the optics, 11 empty bands) and 1.9 min (35 empty bands) on 4 vCPUs (AMD EPYC).", "Together these used 17 vCPU-minutes."]}}